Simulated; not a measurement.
{"formula": "RhGe13Si17P", "space_group": "Pm", "property": "band gap", "method": {"name": "HSE06, without phonons or spin–orbit coupling", "program": "dft", "known_error": "In our tests HSE06 closed several narrow gaps, of up to 0.3 eV, and an optical one of 0.75 eV. A zero can also be false where the real crystal has a lower symmetry."}, "values": {"band_gap_eV": 0.0}, "structure": {"cell": {"a": 5.528, "b": 3.922, "c": 30.869, "beta": 90.03}, "sites": [["Rh", "1a", -0.0056, 0, 0.0004], ["Ge", "1a", 0.0384, 0, 0.6248], ["Ge", "1a", 0.0408, 0, 0.8806], ["Ge", "1a", 0.0502, 0, 0.1184], ["Ge", "1a", 0.2876, 0, 0.4353], ["Ge", "1a", 0.2886, 0, 0.6905], ["Ge", "1b", 0.5373, 0.5, 0.1841], ["Ge", "1b", 0.5317, 0.5, 0.9408], ["Ge", "1b", 0.5493, 0.5, 0.4352], ["Ge", "1b", 0.5486, 0.5, 0.6893], ["Ge", "1b", 0.7887, 0.5, 0.1194], ["Ge", "1b", 0.7979, 0.5, 0.2482], ["Ge", "1b", 0.7987, 0.5, 0.5008], ["Ge", "1b", 0.799, 0.5, 0.7548], ["Si", "1a", 0.0397, 0, 0.3711], ["Si", "1a", 0.049, 0, 0.5002], ["Si", "1a", 0.0488, 0, 0.2471], ["Si", "1a", 0.0486, 0, 0.7553], ["Si", "1a", 0.2782, 0, 0.9469], ["Si", "1a", 0.2884, 0, 0.184], ["Si", "1a", 0.2908, 0, 0.0526], ["Si", "1a", 0.2966, 0, 0.3097], ["Si", "1a", 0.2981, 0, 0.5622], ["Si", "1a", 0.2985, 0, 0.8171], ["Si", "1b", 0.5392, 0.5, 0.5632], ["Si", "1b", 0.5398, 0.5, 0.3107], ["Si", "1b", 0.5352, 0.5, 0.0566], ["Si", "1b", 0.5397, 0.5, 0.8172], ["Si", "1b", 0.7886, 0.5, 0.6249], ["Si", "1b", 0.7898, 0.5, 0.8785], ["Si", "1b", 0.7972, 0.5, 0.3715], ["P", "1b", 0.7979, 0.5, 0.0002]], "relaxed_in": "r²SCAN", "starting_structure": "a calculated one from the Open Quantum Materials Database"}, "ground_state": {"method": "r²SCAN", "program": "dft", "energy_above_hull_meV_per_atom": 59, "band_gap_eV": 0.0, "magnetic_order": "none"}, "run_times": {"this_property": ["HSE06 single point with band energies (32 atoms, 18 k-points, bands at 8 k-points): 61 s on 32 vCPUs (AMD EPYC)."]}}